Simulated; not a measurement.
{"formula": "Cr2P5O16", "space_group": "P2/c", "property": "magnetic ground state among collinear orders", "method": {"name": "r²SCAN", "program": "dft", "known_error": "On insulators without a U in our tests, it told rightly whether a magnet has a net moment or is an antiferromagnet in 124 of 135, missed measured ordered moments by 0.4 μB on average, and gave an order to 9 of 22 that really have none. Its competing phases and elements may have used any of our builds. Put on one zero, their energies agreed within 0.13 meV per atom in nine of ten, but about one magnetic run in fifty ended in another state."}, "notes": ["The moments are spins alone, and a site's is that within a sphere whose radius is about 0.4 of its atom's shortest bond.", "A label such as O1 counts that element's sites, in the structure's order."], "caution": "Some of these results are doubtful; see the notes after them.", "values": {"magnetic_order": "ferromagnetic", "kind_of_order_is_decided_in_this_method": false, "net_moment_μB_per_formula_unit": 5.0, "magnetisation_T": 0.19, "site_moments_μB": {"Cr": 2.07, "O1": -0.05}, "list_of_orders": [{"order": "parallel spins", "energy_meV_per_magnetic_atom": 0}, {"order": "spins opposed in half of the Cr–Cr pairs at 4.89 Å, half at 6.02 Å, none at 6.31 Å and all at 6.66 Å", "energy_meV_per_magnetic_atom": 0.0}, {"order": "spins opposed in none of the Cr–Cr pairs at 4.89 Å, none at 6.02 Å, all at 6.31 Å and none at 6.66 Å", "energy_meV_per_magnetic_atom": 0.3}, {"order": "spins opposed in half of the Cr–Cr pairs at 4.89 Å, half at 6.02 Å, all at 6.31 Å and all at 6.66 Å", "energy_meV_per_magnetic_atom": 0.3}, {"order": "spins opposed in all of the Cr–Cr pairs at 4.89 Å, all at 6.02 Å, all at 6.31 Å and none at 6.66 Å", "energy_meV_per_magnetic_atom": 46}]}, "structure": {"cell": {"a": 4.969, "b": 6.66, "c": 18.634, "beta": 90.81}, "sites": [["Cr", "4g", 0.2456, 0.1808, 0.4071], ["P", "2e", 0, 0.2612, 0.25], ["P", "4g", 0.2438, 0.1246, 0.5762], ["P", "4g", 0.2642, 0.4601, 0.1308], ["O", "4g", 0.0461, 0.05, 0.9291], ["O", "4g", 0.0662, 0.3576, 0.0821], ["O", "4g", 0.1489, 0.1429, 0.3056], ["O", "4g", 0.2048, 0.4108, 0.2129], ["O", "4g", 0.2231, 0.3065, 0.6327], ["O", "4g", 0.3363, 0.2145, 0.5061], ["O", "4g", 0.4345, 0.0226, 0.111], ["O", "4g", 0.4429, 0.4207, 0.3818]], "relaxed_in": "r²SCAN", "starting_structure": "a calculated one from the Materials Project"}, "ground_state": {"method": "r²SCAN", "program": "dft", "energy_above_hull_meV_per_atom": 1}, "notes_on_the_results": {"notes": ["By their coarse meshes of k-points, the list's energies can be several meV off.", "The magnetic order is undecided, since the lowest states are too close to rank with confidence. One of them has opposed spins and no net moment, and the values are for another.", "This is the lowest state found from 24 collinear starts. The list's distances and energies, per Cr, are from rougher runs with fewer k-points, on the structure relaxed from parallel spins. The list leaves out further states, from +0.5 up.", "Without a U, the gap in r²SCAN of a compound with moments on an open d shell can be several times too narrow."]}}